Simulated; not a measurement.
{"formula": "ZrVIr", "space_group": "Amm2", "property": "Mössbauer parameters", "of": {"nucleus": "193Ir"}, "method": {"name": "r²SCAN", "program": "dft", "known_error": "These runs use's own PAW data, which differ from the ground state's."}, "notes": ["Spin–orbit coupling is left out, which can move the gradients at and beside Ir. In our tests it moved some heavy elements' by next to nothing, and Bi's in Bi₂Se₃ by over half."], "values": {"sites": {"Ir1": {"isomer_shift_mm_per_s": 2.13, "quadrupole_splitting_mm_per_s": -1.04, "Vzz_1e21_V_per_m2": -6.14, "asymmetry": 0.79, "Vzz_axis": "along c"}, "Ir2": {"isomer_shift_mm_per_s": 1.53, "quadrupole_splitting_mm_per_s": -3.86, "Vzz_1e21_V_per_m2": -22.9, "asymmetry": 0.77, "Vzz_axis": "along c"}, "Ir3": {"isomer_shift_mm_per_s": 1.55, "quadrupole_splitting_mm_per_s": -3.29, "Vzz_1e21_V_per_m2": -19.6, "asymmetry": 0.73, "Vzz_axis": "at 53° to its shortest bond (to V)"}}, "mean_isomer_shift_mm_per_s": 1.69}, "structure": {"cell": {"a": 8.153, "b": 5.295, "c": 9.201}, "sites": [["Zr", "4c", 0.1939, 0, 0], ["Zr", "4c", 0.3166, 0, 0.3305], ["V", "4c", 0.2517, 0, 0.6656], ["V", "4d", 0, 0.2459, 0.2543], ["Ir", "2a", 0, 0, 0.499], ["Ir", "2b", 0.5, 0, 0.8362], ["Ir", "4e", 0.5, 0.2482, 0.0824]], "relaxed_in": "r²SCAN", "starting_structure": "a calculated one, made by putting other elements into a structure from the Materials Project or the Crystallography Open Database and relaxing it with the learned potential PET-OMat"}, "ground_state": {"method": "r²SCAN", "program": "dft", "energy_above_hull_meV_per_atom": 77, "magnetic_order": "none"}, "notes_on_the_results": {"notes": ["The parameters are for atoms at rest. Velocities are for the γ ray of 73 keV. The splitting has the sign of eQVzz, for the ground level's tabulated quadrupole moment Q of +751 mb (Stone, IAEA, INDC(NDS)-0833, 2021). A site's number counts its element's sites in the structure's order.", "By Löwdin's projections in the DFT code, Ir1's d orbitals hold 7.86 electrons, and dxy + dx²−y² − (dxz + dyz)/2 − dz² is +0.05, with z along the axis of Vzz; Ir2's d orbitals hold 7.95 electrons, and dxy + dx²−y² − (dxz + dyz)/2 − dz² is +0.10, with z along the axis of Vzz; Ir3's d orbitals hold 7.95 electrons, and dxy + dx²−y² − (dxz + dyz)/2 − dz² is +0.13, with z along the axis of Vzz. These counts move charge from anions to cations, so they compare only between sites with like neighbours, and to about 0.03 electron. A positive imbalance makes Vzz more positive, but uneven p orbitals, which aren't counted, often outweigh it.", "The isomer shift is against Ir metal, from the density at the nucleus by a straight line that is fitted to the measured shifts of 7 sites. So few sites make the known error itself unsure, and five of them are complex ions, which we calculated in salts of our own choice.", "The remaining notes are on the crystal's structure and ground state.", "The crystal lies 77 meV per atom above another structure of this formula, one from Alexandria in space group Imma."]}, "run_times": {"this_property": ["r²SCAN single point with electric field gradients (12 atoms, 1,008 k-points): 2.3 min on 4 vCPUs (Intel Xeon).", "r²SCAN single point with electric field gradients on a coarser k-mesh as a check (12 atoms, 480 k-points): 52 s on 4 vCPUs (Intel Xeon).", "r²SCAN single point (12 atoms, 480 k-points): 39 s on 16 vCPUs (Intel Xeon).", "Together these used 23 vCPU-minutes."]}}